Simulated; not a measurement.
{"formula": "Sr3Te2S", "space_group": "P-3m1", "property": "phonon spectrum", "method": {"name": "harmonic phonons by finite displacements in r²SCAN+rVV10", "program": "The DFT code for the forces and phonopy 4.13 for the interpolation, with our own scripts for the force constants and sums", "known_error": "In our tests of r²SCAN on insulators without moments, the highest optical frequency at Γ, without any longitudinal shift, was typically 1.3% from the measured one (91 crystals) and the entropy at 298 K 1.2% (62), with nine in ten within about 6 and 4%, but one soft polar mode was 30% too low."}, "notes": ["The force constants are from frozen waves at 4 distinct wavevectors, on a superlattice that is at least 9 Å across.", "The LO–TO splitting is from Born charges and ε∞ found by perturbation theory with r²SCAN.", "The optical frequencies at Γ are without the shift of the longitudinal modes.", "On a superlattice under 10 Å across the displacements may be off by 5% or more, since it has few of the long waves on which they rest.", "The sums over the modes are given whether or not the crystal survives to each temperature, and leave out anharmonicity and thermal expansion.", "An instability between the calculated wavevectors could be missed, as could a weak one to a uniform strain.", "The Debye temperature is that of a Debye spectrum with the same mean frequency, and can lie far from the usual one, which rests on the sound waves.", "The dispersion's lines are in the reciprocal axes of the conventional cell, and run from Γ up to the wave that doubles the primitive cell. A point with * is interpolated, which is least sure for the lowest branches, and can make a real mode imaginary. At ζ = 0 the longitudinal modes have their shift for that direction. On a superlattice under 10 Å across, a low mode with * can be off by half or more, as one was in our test of HfVGe.", "The values leave out spin–orbit coupling.", "The remaining notes are on the crystal's structure and ground state.", "The gap in r²SCAN+rVV10 is typically 20 to 30% too narrow, by our tests.", "With spin–orbit coupling a gap in r²SCAN+rVV10 is usually too narrow, so it needn't be nearer the real one than the gap without."], "structure": {"cell": {"a": 4.55, "c": 11.216}, "sites": [["Sr", "1a", 0, 0, 0], ["Sr", "2d", "1/3", "2/3", 0.3537], ["Te", "2d", "1/3", "2/3", 0.8233], ["S", "1b", 0, 0, 0.5]], "relaxed_in": "r²SCAN+rVV10", "starting_structure": "a calculated one from the Open Quantum Materials Database"}, "values": {"has_imaginary_modes": false, "highest_frequency_cm-1": 241, "optical_frequencies_at_gamma_cm-1": [69, 69, 82, 82, 95, 113, 113, 115, 123, 123, 143, 164, 164, 169, 213], "highest_longitudinal_frequency_at_gamma_cm-1": 241, "frequencies_at_zone_boundary_cm-1": {"A": [37, 37, 43, 43, 51, 61, 99, 99, 104, 104, 125, 125, 137, 160, 164, 164, 178, 240], "L": [55, 66, 74, 80, 82, 94, 98, 100, 112, 124, 128, 130, 136, 143, 160, 166, 174, 206], "M": [56, 56, 73, 80, 84, 96, 99, 110, 112, 122, 126, 128, 138, 145, 154, 166, 174, 206]}, "dispersion_cm-1": {"(ζ, 0, 0)": {"ζ = 0": [0, 0, 0, 69, 69, 82, 83, 95, 113, 113, 115, 123, 134, 143, 164, 169, 213, 216], "ζ = 1/8*": [27, 29, 41, 67, 67, 79, 87, 105, 110, 114, 118, 125, 139, 142, 161, 165, 204, 216], "ζ = 1/4*": [47, 53, 65, 66, 73, 80, 94, 108, 110, 123, 127, 127, 138, 146, 146, 165, 188, 215], "ζ = 3/8*": [55, 59, 70, 74, 81, 93, 98, 110, 111, 125, 127, 128, 137, 145, 148, 166, 177, 210], "ζ = 1/2": [56, 56, 73, 80, 84, 96, 99, 110, 112, 122, 126, 128, 138, 145, 154, 166, 174, 206]}, "(ζ, ζ, 0)": {"ζ = 0": [0, 0, 0, 69, 69, 82, 83, 95, 113, 113, 115, 123, 134, 143, 164, 169, 213, 216], "ζ = 1/6*": [50, 62, 65, 70, 76, 86, 94, 107, 109, 126, 128, 132, 138, 141, 145, 167, 184, 212], "ζ = 1/4*": [63, 66, 68, 84, 85, 91, 95, 106, 121, 123, 129, 135, 136, 140, 143, 172, 177, 200], "ζ = 1/3*": [66, 73, 73, 77, 77, 98, 99, 116, 116, 130, 130, 134, 135, 139, 139, 174, 186, 186], "ζ = 1/2": [56, 56, 73, 80, 84, 96, 99, 110, 112, 122, 126, 128, 138, 145, 154, 166, 174, 206]}, "(0, 0, ζ)": {"ζ = 0": [0, 0, 0, 69, 69, 82, 82, 95, 113, 113, 120, 123, 123, 164, 164, 169, 175, 241], "ζ = 1/8*": [10, 10, 14, 65, 65, 85, 85, 91, 112, 112, 123, 124, 124, 164, 164, 167, 176, 241], "ζ = 1/4*": [20, 20, 28, 58, 58, 81, 91, 91, 110, 110, 124, 124, 129, 164, 164, 164, 177, 241], "ζ = 3/8*": [30, 30, 42, 50, 50, 70, 96, 96, 106, 106, 125, 125, 135, 161, 164, 164, 178, 240], "ζ = 1/2": [37, 37, 43, 43, 51, 61, 99, 99, 104, 104, 125, 125, 137, 160, 164, 164, 178, 240]}}, "density_of_states": {"bin_width_cm-1": 20, "percent_of_modes": [0, 1, 8, 16, 13, 15, 21, 10, 9, 3, 5, 0]}, "mean_frequency_cm-1": 117, "mean_frequency_by_element_cm-1": {"Sr": 111, "Te": 94, "S": 176}, "debye_temperature_of_the_mean_frequency_K": 224, "widest_gap_cm-1": 0, "zero_point_energy_meV_per_atom": 21.7, "vibrational_free_energy_meV_per_atom": {"50 K": 21, "100 K": 15, "200 K": -11, "298 K": -49, "600 K": -209, "1000 K": -481}, "vibrational_entropy_J_per_K_mol_atoms": {"50 K": 6.0, "100 K": 16.9, "200 K": 32.0, "298 K": 41.6, "600 K": 58.7, "1000 K": 71.4}, "isochoric_heat_capacity_J_per_K_mol_atoms": {"50 K": 11.4, "100 K": 19.6, "200 K": 23.4, "298 K": 24.2, "600 K": 24.8, "1000 K": 24.9}, "isochoric_specific_heat_at_298_K_J_per_g_K": 0.264, "mean_on_site_force_constant_N_per_m": {"Sr": 70, "Te": 75, "S": 61}, "rms_displacement_along_one_axis_at_298_K_Å": {"Sr": 0.102, "Te": 0.1, "S": 0.102}, "rms_displacement_along_one_axis_at_0_K_Å": {"Sr": 0.044, "Te": 0.04, "S": 0.056}, "rms_displacement_by_axis_at_298_K_Å": {"Sr": {"c": 0.103, "perpendicular to c": 0.102}, "Te": {"c": 0.099, "perpendicular to c": 0.1}, "S": {"c": 0.103, "perpendicular to c": 0.101}}}, "ground_state": {"method": "r²SCAN+rVV10", "program": "dft", "energy_above_hull_meV_per_atom": 37, "magnetic_order": "none"}, "notes_on_the_results": {"notes": ["The zone's boundary is listed only where a wave doubles the cell. The softest mode there has 59% of its kinetic energy on Te and 41% on Sr, and moves the atoms mostly perpendicular to c. Sr moves furthest.", "The spectrum has no gap wider than 6 cm⁻¹."]}, "run_times": {"this_property": ["r²SCAN+rVV10 single point (6 atoms, 192 k-points): 13 s on 4 vCPUs (AMD EPYC).", "r²SCAN+rVV10 single point, 25 runs: from 9 s (6 atoms, 192 k-points) to 19 s (12 atoms, 96 k-points) on 16 vCPUs (AMD EPYC), summing to 5.7 min.", "r²SCAN DFPT permittivity and Born charges with their ground state (6 atoms, 72 k-points, further k-points of its own for the field's response): 54 s on 4 vCPUs (AMD EPYC).", "phonopy, phonon spectrum and thermal properties from given force constants (6 atoms): 2 s on 4 vCPUs (AMD EPYC).", "phonopy, phonon density of states from given force constants (6 atoms): 2 s on 4 vCPUs (AMD EPYC).", "phonopy, phonon dispersion from given force constants (6 atoms): 2 s on 4 vCPUs (AMD EPYC).", "Together these used 95 vCPU-minutes."]}}